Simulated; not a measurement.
{"formula": "Sm4N2S3", "space_group": "C2/m", "property": "vacancy", "of": {"defect": "Sm vacancy", "site": ["Sm", "4i", 0.4367, 0, 0.1441], "charge": 0}, "method": {"name": "r²SCAN supercell, relaxed in a fixed cell", "program": "our DFT code", "known_error": "In 25 pure metals the vacancy's energy was 0.3 eV from the measured one on average and up to 1.1 eV off, and five vacancies other than O's in compounds with a gap were 0.2 to 1.1 eV too low; no alloy or metallic compound was checked, and of magnetic compounds only two oxides, whose O vacancies were 0.3 and 0.9 eV too high."}, "notes": ["It is in a supercell of 63 atoms that repeats every 10.1 Å.", "The 4f electrons of Sm are held in the core, so a vacancy's electrons or holes can't change their number here. If they do in the real crystal, the vacancy takes less energy.", "In the compound the chemical potential of Sm is at most its element's, and wherever it is lower, the vacancy costs less by as much.", "Only the neutral defect was calculated, though in a crystal with a gap a charged one may cost less.", "An element's sites are numbered in the order in which the structure lists them.", "The remaining notes are on the crystal's structure and ground state.", "Sm is calculated as trivalent, with its 4f electrons held in the core, so their moment and levels are left out. Its PAW file is pslibrary's, regenerated with an added f projector that was set by agreement with VASP.", "Sm's empty 4f level may really lie below the conduction band, and narrow the gap.", "The gap in r²SCAN is typically 20 to 30% too narrow, by our tests."], "caution": "The crystal's structure or ground state is in some doubt; see the notes after the results.", "values": {"formation_energy_with_its_atom_put_in_its_element_eV": 7.97, "the_same_with_no_atom_moved_eV": 9.68, "element_as": "rhombohedral Sm (space group R-3m)", "change_of_net_moment_without_4f_moments_muB": 1.0}, "structure": {"cell": {"a": 13.246, "b": 3.927, "c": 10.137, "beta": 128.82}, "sites": [["Sm", "4i", 0.2439, 0, 0.3529], ["Sm", "4i", 0.4367, 0, 0.1441], ["N", "4i", 0.3543, 0, 0.6397], ["S", "2a", 0, 0, 0], ["S", "4i", 0.1698, 0, 0.781]], "relaxed_in": "r²SCAN", "starting_structure": "a measured one from the Crystallography Open Database"}, "ground_state": {"method": "r²SCAN", "program": "our DFT code", "energy_above_hull_meV_per_atom": 0, "magnetic_order_without_4f_moments": "none"}, "notes_on_the_results": {"notes": ["Of the sites that DFT relaxed, the cheapest is Sm2. In the unrelaxed cell, electrons or holes crowd the bands, for which our own rough estimate has taken 0.34 eV off. Without such corrections, relaxing gains 2.05 eV.", "Relaxing moves the nearest atom, N, by 0.12 Å inwards. The distances that shorten by 0.4 Å or more, to under 3.6 Å, are 1 N–S from 3.98 to 1.65 Å, 1 S–Sm from 4.88 to 2.88 Å, 1 S–Sm from 4.75 to 3.12 Å, 1 S–S from 4.03 to 3.51 Å, 1 N–S from 3.98 to 3.48 Å and 1 N–S from 5.41 to 3.55 Å. One further S atom moves by 2.3 Å.", "The crystal's gap in r²SCAN is 1.56 eV, and the vacancy leaves 1.0 empty states in it, about 1.0 eV above the valence band. Its filled levels lie up to about 0.1 eV above the valence band.", "One N lies 8.1 Å away, about as far as the supercell reaches, yet its bond to one Sm, which is 5.8 Å from the defect, goes from 2.38 to 2.28 Å. So the distortion may be that of the defect and its copies together, and a lone one's may differ. A learned potential (PET-OMat) gave DFT its first guess. It also pushed the atoms around this vacancy to look for other minima, and the lowest that it reached in that way led DFT to a higher form. Four further starting structures for DFT, on one of the sites, had a new bond between two of the vacancy's anions, or one anion moved into the empty site. One of the first kind gave the lowest form. Such a starting structure might lower another site too. Also relaxed: Sm2 from a pushed guess, 0.24 eV higher (its largest move is N's 1.29 Å and its shortest new contact is N–S at 1.64 Å); Sm2 from a starting structure with an anion in the empty site, 0.88 eV higher (its largest move is N's 2.06 Å and its shortest new contact is N–S at 1.65 Å); Sm2 from its first guess, 0.99 eV higher (its largest move is S's 0.45 Å); Sm2 from a starting structure with bonded anions, 1.93 eV higher. A further site was relaxed only with that potential, which can't rule out Sm1.", "The remaining notes are on the crystal's structure and ground state.", "Learned potentials relaxed some other structures of this formula and put them higher, and DFT didn't calculate them, so one may still be lower."]}, "run_times": {"this_property": ["The learned potential PET-OMat, relaxations of a supercell with a vacancy (62 atoms, 2 defect positions): 46 s on 16 vCPUs (AMD EPYC).", "Our DFT code, r²SCAN relaxation in a fixed cell, 15 runs (6 k-points): from 28 s (62 atoms, 11 steps) to 2.4 min (62 atoms, spin-polarised, 7 steps) on 16 vCPUs, summing to 19 min.", "Our DFT code, r²SCAN single point, 14 runs (62 atoms, spin-polarised): from 37 s to 80 s (both of those: 6 k-points) on 16 vCPUs (Intel Xeon), summing to 12 min.", "Our DFT code, r²SCAN single point, 2 runs (9 atoms): 8 s (42 k-points) and 13 s (84 k-points) on 4 vCPUs (Intel Xeon).", "Together these used 8.6 vCPU-hours.", "Its runs, timed or not, include those on the perfect crystal, but not any shared ones behind its element's energy."]}}